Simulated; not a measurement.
{"formula": "Y5Cu2In", "space_group": "I4/mcm", "property": "plasma frequency and Fermi velocity", "method": {"name": "r²SCAN", "program": "The DFT code and BoltzTraP2 26.3.1", "known_error": "In our tests on 28 metals, its plasma frequencies missed the measured ones by 13% in the median and were mostly too high, most of all in the magnets Fe and FeSn, at 1.7 and 2.6 times the measured."}, "notes": ["BoltzTraP2 interpolated the bands from 851 irreducible k-points. The sums over the Fermi surface are at 300 K, without spin–orbit coupling. The plasma frequency is Drude's, unscreened. All electrons are taken to have one mean free path λ, which isn't calculated. Correlations that make electrons heavier are left out.", "These are the figures of the magnetic order that is given, and can change much with that order."], "caution": "The crystal's structure or ground state is in some doubt; see the notes after the results.", "structure": {"cell": {"a": 7.885, "c": 13.231}, "sites": [["Y", "4c", 0, 0, 0], ["Y", "16l", 0.1589, 0.6589, 0.14], ["Cu", "8h", 0.3744, 0.8744, 0], ["In", "4a", 0, 0, 0.25]], "relaxed_in": "r²SCAN", "starting_structure": "a calculated one from the Alexandria database"}, "values": {"plasma_frequency_eV": 2.17, "rms_fermi_velocity_1e5_m_per_s": 2.08, "resistivity_times_mean_free_path_1e-16_ohm_m2": 23.8, "lowest_plasma_frequency_eV": 2.16, "highest_plasma_frequency_eV": 2.18, "resistivity_times_mean_free_path_along_best_axis_1e-16_ohm_m2": 23.8, "resistivity_times_mean_free_path_along_worst_axis_1e-16_ohm_m2": 23.8, "spin_polarisation_of_current_percent": -7}, "ground_state": {"method": "r²SCAN", "program": "dft", "energy_above_hull_meV_per_atom": 27, "magnetic_order": "ferromagnetic", "kind_of_order_is_decided_in_this_method": false}, "notes_on_the_results": {"notes": ["The plasma frequency is 2.16 eV in the ab plane and 2.18 along c, with a root mean square of 2.17.", "The mean plasma frequency is 1.48 eV for the majority spin and 1.58 eV for the minority spin, which add in squares. In these sums the two spins have 0.61 and 0.46 states per eV and atom, with root-mean-square velocities of 1.88 and 2.31 × 10⁵ m/s. With one relaxation time, the current's spin polarisation is 7%, in favour of the minority spin.", "The remaining notes are on the crystal's structure and ground state.", "The magnetic order is undecided, since the lowest states are too close to rank with confidence. DFT often gives a metal weak moments that the real one lacks, so this one's may not be real."]}, "run_times": {"this_property": ["r²SCAN single point with band energies, 10 runs (16 atoms, 245 k-points, spin-polarised): from 31 s (bands at 66 k-points) to 4.3 min (bands at 320 k-points) on 16 vCPUs, summing to 21 min.", "BoltzTraP2, band interpolation and Boltzmann transport, 5 runs (16 atoms): from 6 s (21 bands, 66 irreducible k-points) to 15 s (21 bands, 851 irreducible k-points) on 4 vCPUs (Intel Xeon), summing to 42 s.", "Together these used 5.7 vCPU-hours."]}}